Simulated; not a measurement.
{"formula": "CuAlO2", "space_group": "R-3m", "property": "point defect", "of": {"defect": "interstitial Al"}, "method": {"name": "r²SCAN supercell at one k-point, searched from several starting structures in PBEsol, corrected for its size, and set against HSE06's band edges", "program": "VASP 6.6.1, with our DFT code for the band edges and the permittivity, and pydefect 0.10.1 for the correction", "known_error": "This sort of defect wasn't checked systematically, but donors' levels deeper than 0.1 eV were 0.4 eV from measured ones on average, and anion vacancies' 0.6 eV; formation energies were 0.5 eV off for Schottky and Frenkel pairs, nearly all in halides, and a like calculation of neutral oxygen vacancies was 0.8 eV off."}, "notes": ["Charges from +3 to +1 were calculated, in a supercell of 80 atoms whose images lie 9.9 Å apart. There, at one mean-value k-point, away from Γ, VASP relaxed seven defect structures with PBEsol, and then, with r²SCAN, the best at each charge that the defect held. A relaxation stops, often at its first step in the second functional, once it is predicted to gain under 4 meV more in the first or 8 meV in the second, and that gain is counted. One that runs out of steps may have up to 50 meV left. The size correction (after Kumagai and Oba) uses a static permittivity of 6.7 to 10.2 by axis.", "O₂ is taken as no richer than at 1000 K and 1 bar, and all else is at 0 K.", "The remaining notes are on the crystal's structure and ground state.", "r²SCAN puts Cu's and Ag's filled d levels too high, so such a compound's gap is typically 0.8 to 1.5 eV too narrow, and can close."], "caution": "Some of these results are doubtful; see the notes after them.", "structure": {"cell": {"a": 2.845, "c": 16.943}, "sites": [["Cu", "3a", 0, 0, 0], ["Al", "3b", 0, 0, 0.5], ["O", "6c", 0, 0, 0.1098]], "relaxed_in": "r²SCAN", "starting_structure": "a calculated one from the Materials Project"}, "values": {"host_band_gap_eV": 3.48, "stable_charges": [3, 2, 1, 0], "further_charges_may_be_stable": true, "transition_levels": [{"charges": "+3/+2", "above_valence_band_eV": 0.73, "below_conduction_band_eV": 2.75}, {"charges": "+2/+1", "above_valence_band_eV": 1.69, "below_conduction_band_eV": 1.79}, {"charges": "+1/0", "above_valence_band_eV": null, "below_conduction_band_eV": null}], "formation_energy_with_fermi_level_at_valence_band_top_eV": {"+3": 4.82, "+2": 5.54, "+1": 7.24, "0": null}, "formation_energy_with_fermi_level_in_mid_gap_eV": 8.98, "growth_for_these_energies": {"favours_the_defect": "most", "chemical_potentials_from_elements_at_0_K_eV": {"Al": -5.64}, "in_equilibrium_with": ["elemental Cu", "solid Al₂O₃ from the Materials Project"]}, "opposite_growth": {"chemical_potentials_from_elements_at_0_K_eV": {"Al": -6.28}, "in_equilibrium_with": ["solid Al₂O₃ from the Materials Project", "solid CuO from the Materials Project"], "adds_to_formation_energy_eV": 0.64}, "unpaired_electrons": {"+3": 0, "+2": 1, "+1": 0}, "capture_of_a_carrier": {"charge_before": 2, "captures": "electron", "zero_phonon_line_eV": 1.79, "relaxation_energy_eV": 0.35, "mean_phonon_energy_meV": 66, "huang_rhys_factor": 5.2, "classical_barrier_to_nonradiative_capture_eV": 1.5, "emission_peak_if_radiative_eV": 1.44, "emission_width_at_300_K_eV": 0.39}}, "ground_state": {"method": "r²SCAN", "program": "our DFT code", "energy_above_hull_meV_per_atom": 0, "magnetic_order": "none"}, "notes_on_the_results": {"notes": ["Aligned by the mean electrostatic potential, HSE06's valence-band top lies 0.87 eV below r²SCAN's, and its conduction-band bottom 0.35 eV above r²SCAN's, whose gap is 2.26 eV with the supercell's settings. Unless it is said below, a deep level stays put while those edges move, so its depth changes by that edge's shift.", "The level (+1/0) isn't settled: at a charge of 0, its electron might trap itself in so polar a crystal, and no distortion that would trap it was calculated. It isn't known whether the defect can turn negative.", "At a charge of +3, it has 3 O at 1.83 Å. At a charge of +2, with one unpaired electron and 61% of the atoms' spin on three Cu and one Al, it has 3 O at 1.87 Å. At a charge of +1, it has 3 O at 1.92 Å and 3 Cu at 2.32 Å.", "From its element at 0 K, whatever else that would form, it costs 5.64 eV less.", "At a charge of +2 the defect can capture an electron from the conduction-band bottom, which frees 1.79 eV. The atoms then move, by 1.2 amu^½ Å in mass-weighted distance, and give 0.35 eV to phonons, so the emission peaks at 1.44 eV. Of that relaxation, 0.16 eV is the correction for the cell's size, mostly for the ions' polarisation beyond it. The motion and its forces are only those within the cell. By the forces that set off that motion, the phonons' mean energy is 66 meV, and so the Huang–Rhys factor is 5.2. That makes the band 0.36 eV wide at half its height in the cold, and 0.39 eV at 300 K. The two states' parabolas cross 1.5 eV up, which is the classical barrier to capture without light. Any error in HSE06's gap passes into these energies. Stiff modes rule the phonons' mean energy, so the Huang–Rhys factor is a lower bound. In our tests in GaN, this method's emission peaks were 0.15 to 0.9 eV too low.", "These further numbers aren't settled. With a calculated band mass of 0.72 free-electron masses, a hydrogen-like model would bind the electron at a charge of 0 by roughly 0.12 eV.", "These numbers aren't settled, and are only for information. With the Fermi level at the valence-band top, the formation energy came out at 10.60 eV or less at a charge of 0. A bound isn't a run's energy, but that of the next charge with a weakly bound carrier added.", "The size correction reaches 2.5 eV, so the energy at a charge of +3 is less sure. The level (+3/+2) lies inside r²SCAN's own valence band, and would leave the gap if it moved with that edge to HSE06's. Each charge's spin was chosen in PBEsol, at a k-point that splits degenerate levels, so a higher one may be the true one. Only its likeliest places were calculated, so a lower one may have been missed. Only the nearest neighbours are listed, so longer bonds may be left out. HSE06 often makes so wide a gap too narrow, by a few tenths of an eV or, in the widest, by over 2 eV, so levels may lie further from one edge or both than is given, and one just inside the true gap may be missed. The edges' error also passes into the formation energies of charged states, and of those with a shallow or localised carrier."]}, "run_times": {"this_property": ["Our DFT code, r²SCAN single point (4 atoms, 256 k-points): 4 s on 4 vCPUs (Intel Xeon).", "Our DFT code, HSE06 single point with band energies (4 atoms, 256 k-points, bands at 5 k-points): 23 s on 16 vCPUs (AMD EPYC).", "Our DFT code, r²SCAN single point with band energies (4 atoms, 500 k-points, bands at 4 k-points): 5 s on 4 vCPUs (AMD EPYC).", "Our DFT code, r²SCAN DFPT Γ-point phonons, permittivity and Born charges with their ground state (4 atoms, 400 k-points, further k-points of its own for the field's response): 13 s on 4 vCPUs (AMD EPYC).", "pydefect, finite-size charge corrections, 12 runs: 2 to 3 s each on 4 vCPUs, summing to 25 s.", "Its runs, timed or not, include those on the perfect crystal, and any on an element, but not those behind its hull of competing phases."]}}